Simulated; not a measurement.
{"formula": "ZnCrN2", "space_group": "I-42d", "property": "orbital make-up of the electronic states", "method": {"name": "r²SCAN, with Löwdin's projections of the states", "program": "our DFT code", "known_error": "In our tests on 61 crystals, our DFT code and VASP agreed within 0.05 eV on a centre and 1 point on a share nine times in ten, but another choice of orbitals often changes a share by 10 to 60% of itself, and typically moves a centre by 0.1 eV, or by 0.3 for an early metal's d and 0.7 for a metal's p."}, "notes": ["Our DFT code projects the states on free atoms' orbitals, made orthogonal by Löwdin's method, and our own script averages over energy, so counts and shares are approximate.", "A shell's centre is the mean energy of the middle 80% of its filled states, over all its element's atoms, and its marks are the means around their 10% and 90% points. Its count includes its share of the bonds, so a formally empty shell has one too.", "What a shell has below the lowest energy that is counted, as in the 2s bands of N, O and F, is left out, so its count can be short.", "In our tests against measurement (in arXiv:1505.05245 and arXiv:2007.11150), r²SCAN put the d states of Zn and Cd 1.6 to 3.2 eV too high.", "Energies are from the Fermi level, and states are counted down to −12 eV, or −17 for Zn 3d. A shell may have gaps between its marks, so its centre is a mean and needn't be a level. Weight in a distant band can pull a mark far out, and the centre too.", "Densities of states are of both spins, and are converged to about 5%, except beside narrow peaks and in dips. Those at the Fermi level are averaged over about 0.1 eV, so beside a steep edge they take in its tail.", "The rest of the states lies in shells that aren't named, such as most elements' outer s, or in no orbital, as between the atoms. Most metals' empty p shells aren't projected on, so their neighbours' counts and shares take in part of that weight.", "The remaining notes are on the crystal's structure and ground state.", "r²SCAN can give a metal moments that are too large, or that the real one lacks, and can choose the wrong order."], "caution": "The crystal's structure or ground state is in some doubt; see the notes after the results.", "structure": {"cell": {"a": 4.48, "c": 8.92}, "sites": [["Zn", "4a", 0, 0, 0], ["Cr", "4b", 0, 0, 0.5], ["N", "8d", 0.2828, 0.25, 0.125]], "relaxed_in": "r²SCAN", "starting_structure": "a calculated one from the Alexandria database"}, "values": {"filled_shells": {"Zn 3d": {"electrons_per_atom": 9.9, "centre_eV": -7.03, "lower_mark_eV": -7.5, "upper_mark_eV": -5.1}, "Cr 3d": {"electrons_per_atom": 4.3, "centre_eV": -3.49, "lower_mark_eV": -6.3, "upper_mark_eV": -0.8}, "N 2p": {"electrons_per_atom": 4.4, "centre_eV": -4.35, "lower_mark_eV": -7.1, "upper_mark_eV": -2.0}}, "states_at_the_fermi_level_per_eV_per_atom": 0.1, "mean_states_per_eV_per_atom_in_ranges_from_the_fermi_level": {"−1.5 to 0 eV": 0.31, "−0.3 to 0 eV": 0.23, "0 to 0.3 eV": 0.065, "0 to 1.5 eV": 0.33}, "shares_at_the_fermi_level_percent": {"Cr 3d": 55, "N 2p": 34, "Zn 3d": 2, "the rest": 9}, "states_at_the_fermi_level_per_eV_per_atom_of_its_element": {"Zn 3d": 0.007, "Cr 3d": 0.23, "N 2p": 0.069}}, "ground_state": {"method": "r²SCAN", "program": "our DFT code", "energy_above_hull_meV_per_atom": 56, "magnetic_order": "ferromagnetic"}, "notes_on_the_results": {"notes": ["Within 1.5 eV of the Fermi level the density of states, per eV and atom and averaged over about 0.1 eV, is highest (0.75) at the upper end of that range. Within 1.5 eV of the Fermi level it is lowest (0.058) at +0.15 eV.", "The remaining notes are on the crystal's structure and ground state.", "The ground state's bands, in r²SCAN, touch or overlap only slightly, and that functional can close a real gap."]}, "run_times": {"this_property": ["Our DFT code, r²SCAN single point with density of states (8 atoms, 9×9×9 k-mesh, 16×16×16 k-mesh for the density of states, spin-polarised): 42 s on 16 vCPUs (AMD EPYC)."]}}